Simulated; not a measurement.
{"formula": "AgAlS2", "space_group": "I-42d", "property": "band gap", "method": {"name": "HSE06, without phonons or spin–orbit coupling, but for the values that name the coupling", "program": "dft", "known_error": "In our tests on 80 compounds of Cu or Ag, HSE06 missed the measured gap by 0.35 eV on average, and was usually too narrow."}, "notes": ["Coordinates of k are in the reciprocal axes of the conventional cell."], "values": {"band_gap_eV": 3.16, "gap_type": "direct", "valence_top_at": "Γ", "conduction_bottom_at": "Γ", "least_direct_gap_eV": 3.16, "band_gap_with_spin_orbit_eV": 3.14}, "measured": ["The measured band gap is 3.19 eV, the energy of the direct band-edge exciton, at 300 K, by thermoreflectance spectroscopy, on a single crystal, taken here to be of the form with space group I-42d (Ho and Pan, AIP Advances, 2012).", "A measured gap includes the effects of vibrations and of spin–orbit coupling, which usually narrow it, and an optical one is lower again by the exciton's binding. Where the gap is indirect, a value that isn't said to be direct or indirect may be the lowest direct gap.", "Measured: band gap 3.13 eV (single crystal, room-temperature gap).", "Measured: band gap 3.13 eV (chalcopyrite)."], "structure": {"cell": {"a": 5.731, "c": 10.342}, "sites": [["Ag", "4a", 0, 0, 0], ["Al", "4b", 0, 0, 0.5], ["S", "8d", 0.2952, 0.25, 0.125]], "relaxed_in": "r²SCAN", "starting_structure": "a measured one from the Crystallography Open Database"}, "ground_state": {"method": "r²SCAN", "program": "dft", "energy_above_hull_meV_per_atom": 0, "band_gap_eV": 2.51, "magnetic_order": "none"}, "notes_on_the_results": {"notes": ["The valence bands are as high at a point near k = (0.57, 0, 0), to within 0.01 eV.", "The gap with spin–orbit coupling is HSE06's, less the 0.02 eV that the coupling takes from the gap in r²SCAN on this structure."]}, "run_times": {"this_property": ["HSE06 single point with band energies (8 atoms, 75 k-points, bands at 2 k-points): 25 s on 16 vCPUs (AMD EPYC).", "r²SCAN+SOC single point with band energies (8 atoms, 75 k-points, with a search for the band edges): 54 s on 16 vCPUs (Intel Xeon).", "Together these used 21 vCPU-minutes.", "Of these, the runs added for a study of the band edges with spin–orbit coupling used 14 vCPU-minutes."]}}